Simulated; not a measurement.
{"formula": "HgCd3Te4", "space_group": "P-43m", "property": "point defect", "of": {"defect": "In on Cd's site"}, "method": {"name": "r²SCAN+rVV10 supercell at one k-point, searched from several starting structures in PBEsol, corrected for its size, and set against HSE06's band edges", "program": "VASP 6.6.1, with our DFT code for the band edges and the permittivity, and pydefect 0.10.1 for the correction", "known_error": "Twenty donors' levels were 0.15 eV from measured ones on average, but the seven deeper than 0.1 eV were 0.4 off and the worst 1.4; formation energies were 0.5 eV off for Schottky and Frenkel pairs, nearly all in halides, and a like calculation of neutral oxygen vacancies was 0.8 eV off."}, "notes": ["Charges from +1 to −1 were calculated, in a supercell of 48 atoms whose images lie 11.3 Å apart. There, at one mean-value k-point, away from Γ, VASP relaxed nine defect structures with PBEsol, and then, with r²SCAN+rVV10, the best at each charge that the defect held. A relaxation stops, often at its first step in the second functional, once it is predicted to gain under 4 meV more in the first or 8 meV in the second, and that gain is counted. One that runs out of steps may have up to 50 meV left. The size correction (after Kumagai and Oba) uses a static permittivity of 13.2.", "A DX centre isn't ruled out, since the search has missed that deep state of charge −1 in other such donors. Only the nearest neighbours are listed, so longer bonds may be left out.", "The remaining notes are on the crystal's structure and ground state.", "The ground state's two gaps alone don't show whether spin–orbit coupling has inverted the bands.", "Without spin–orbit coupling, a narrow gap in r²SCAN+rVV10 of a compound of Sb, Te, Hg or Tl can be too wide as well as too narrow.", "With spin–orbit coupling a gap in r²SCAN+rVV10 is usually too narrow, unless the bands are inverted, so it needn't be nearer the real one than the gap without."], "caution": "Some of these results are doubtful; see the notes after them.", "structure": {"cell": {"a": 6.519}, "sites": [["Hg", "1a", 0, 0, 0], ["Cd", "3c", 0, 0.5, 0.5], ["Te", "4e", 0.2506, 0.2506, 0.2506]], "relaxed_in": "r²SCAN+rVV10", "starting_structure": "an ordered model of a disordered alloy, made by putting other elements into a structure from the Materials Project or the Crystallography Open Database and relaxing it with the learned potential PET-OMat"}, "values": {"host_band_gap_eV": 1.12, "stable_charges": [1, 0], "transition_levels": [{"charges": "+1/0", "above_valence_band_eV": 1.11, "below_conduction_band_eV": 0.01, "kind": "shallow donor"}], "formation_energy_with_fermi_level_at_valence_band_top_eV": {"+1": -0.58, "0": 0.54}, "formation_energy_with_fermi_level_in_mid_gap_eV": -0.02, "growth_for_these_energies": {"favours_the_defect": "most", "chemical_potentials_from_elements_at_0_K_eV": {"In": -0.71, "Cd": -0.71}, "in_equilibrium_with": ["elemental Hg", "solid CdTe from the Materials Project", "solid Hg₅In₂Te₈ from the Materials Project"]}}, "ground_state": {"method": "r²SCAN+rVV10", "program": "our DFT code", "energy_above_hull_meV_per_atom": 4, "magnetic_order": "none"}, "notes_on_the_results": {"notes": ["Aligned by the mean electrostatic potential, HSE06's valence-band top lies 0.21 eV below r²SCAN+rVV10's, and its conduction-band bottom 0.21 eV above r²SCAN+rVV10's, whose gap is 0.70 eV with the supercell's settings. These values leave out spin–orbit coupling, which narrows the ground state's gap by 0.26 eV. Unless it is said below, a deep level stays put while those edges move, so its depth changes by that edge's shift.", "The level (+1/0) is shallow: no deeper state of its electron was found by a search that began in PBEsol, and a hydrogen-like model with a calculated band mass of 0.085 free-electron masses binds it by under 0.01 eV.", "At a charge of +1, it has 4 Te at 2.83 Å, where Cd had 4 Te at 2.82 Å.", "These energies put the crystal 4 meV per atom above its competing phases of other formulas, which is within the functional's error, so it is taken as level with them, which narrows the chemical potentials' range or fixes them.", "With the Fermi level at the valence-band top, the formation energy is 2.68 eV at a charge of −1. By these runs that charge is never stable, and in a larger cell the defect may not keep it.", "With the Fermi level less than 0.58 eV above the valence-band top its energy is below zero, so it would form until it had pushed the Fermi level back.", "Another form of this crystal is 1 meV per atom lower, so this one may be unstable to a distortion that this supercell can't hold."]}, "run_times": {"this_property": ["Our DFT code, r²SCAN single point, 2 runs (8 atoms): 6 s (32 k-points) and 10 s (128 k-points) on 4 vCPUs (AMD EPYC).", "Our DFT code, r²SCAN single point with band energies, 3 runs (8 atoms, 5×5×5 k-mesh): from 9 s (bands at 2 k-points) to 16 s (bands at 36 k-points) on 4 vCPUs (AMD EPYC), summing to 35 s.", "Our DFT code, HSE06 single point (8 atoms, 54 k-points): 28 s on 16 vCPUs (AMD EPYC).", "Our DFT code, r²SCAN DFPT Γ-point phonons, permittivity and Born charges with their ground state (8 atoms, 128 k-points, 128-point k-mesh for the density and further k-points of its own for the field's response): 70 s on 16 vCPUs (AMD EPYC).", "pydefect, finite-size charge corrections, 14 runs: 2 to 4 s each on 4 vCPUs (AMD EPYC), summing to 43 s.", "Its runs, timed or not, include those on the perfect crystal, and any on an element, but not those behind its hull of competing phases."]}}